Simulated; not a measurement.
{"step": "CH3CH2CH2CH2* → CH3CH2CH2CH* + H*", "face": "η₂-CuAl(001)", "about": "Part of a network of reactions for the thermal atomic layer deposition of CuAl on itself. The slab was cut from the crystal at rev-vdW-DF2's lattice (a = 12.064, b = 4.085, c = 6.914 Å), and is 11.3 Å thick, with its lowest 70% of atoms held and Al and Cu outermost. That cell is monoclinic, with β = 124.9°. In rev-vdW-DF2 it had the lowest surface energy of 43 endings of 6 low-index faces that aren't polar, each in its smallest cell, at chemical potentials midway between those of the film's equilibria with its two neighbouring solids. In rev-vdW-DF2's tests of this slab with Cl, CO and an adatom, a finer k-mesh than the energies' moved an energy of adsorption by up to 0.02 eV (1.6%), a wider cell (where the site was the same) by 0.01 eV (1.1%), and more held layers by 0.05 eV (3.6%), where the percentages are of those energies' mean size. The film is taken to be this form of the crystal, though it may grow in another, or be amorphous.", "method": "Plane-wave PAW DFT in our DFT code. rev-vdW-DF2 made the structures and vibrations, from starts that learned potentials proposed, and r²SCAN+rVV10, optB88-vdW and RPBE are single points on those structures. optB88-vdW is close kin to rev-vdW-DF2, so their agreement shows little, and RPBE has no dispersion, so it binds large fragments too weakly. A star marks what is adsorbed. Each fragment is alone in its cell on a clean face, where a film that grows is crowded and rough. Energies are electronic, with no zero-point energy unless they say so. The slab is Al60Cu55, with its lowest 80 atoms held, in a cell of 1.23 nm² by 30 Å, with a dipole correction. Its k-mesh is 2×2 shifted for structures and 3×3 shifted for energies, which are extrapolated from a Gaussian smearing of 0.2 eV. Each energy had a search for lower electronic states. rev-vdW-DF2's also tested for a magnet, and the other methods have spin only where it found one. Wavenumbers are with the slab held still, so by the reduced mass the stretch of a bond to one of its atoms is too low, by up to about half where that atom is much the lighter. Reactants and products are each at their lowest found, and apart, from runs that aren't among those timed here. Atoms count as bonded within 1.22 times the sum of their covalent radii plus 0.1 Å, and hollows of different stacking aren't told apart.", "search": "The learned potential PET-MAD began 18 scans and 40 guesses with the bonds half made, and refined the lowest, which it also tried at 24 other places. Another learned potential climbed from 32 copies of the lowest tops. DFT tried 4 of the lowest paths, and a lower one may exist. Moves between sites and conformers are taken to be faster than the step. One calculator jumped between all these structures, which is the likely cause of any warning on its trajectory's energy.", "known_errors": ["Against 15 barriers of small molecules on Ru, Rh, Ir and NiAl, derived from measurements (three are those of functionals that match molecular beams, one of them RPBE), the mean absolute error was 0.41 eV (46% of the mean size) in rev-vdW-DF2, 0.50 (55%) in r²SCAN+rVV10, 0.35 (39%) in optB88-vdW and 0.16 (18%) in RPBE. On average rev-vdW-DF2 put the 7 from the gas 0.56 eV (77%) too low, the 5 splittings on the surface 0.29 eV (31%) too low and the 3 recombinations 0.28 eV (22%) too high. In rev-vdW-DF2, 29 differences between them of over 0.2 eV (0.87 on average) were 58% off, and 86% had the right sign. So rev-vdW-DF2 missed our pass mark (0.2 eV and 25%, with differences under 50% off and 85% right in sign). RPBE met it. Trends between faces are barely tested. No measured case had a halogen, a precursor or a large ligand, or was on Mo or a silicide.", "A random 162 steps were searched again on PET-MAD alone, about three times as hard and from another seed. In rev-vdW-DF2 its top was over 0.1 eV lower (about 14% of a typical barrier) in 24, and that much higher in 11. Only 10 of the lower ones were converged saddles that lead to the products, and those were at most 0.5 eV lower.", "As a test of the program alone, VASP made r²SCAN+rVV10 single points on the same structures for 1099 steps of smaller fragments without spin. Its barriers differed from our DFT code's by a mean 0.004 eV (0.6% of their mean size), and by at most 0.03."], "outcome": "The top is a saddle that was converged on DFT's forces, with a negative curvature along its mode. DFT relaxations from its two sides gave the structures before and after it. Those could stop at 0.05 eV/Å, so either may be a shelf and no true minimum.", "top_above_the_reactants_eV": {"rev-vdW-DF2": 1.83, "r²SCAN+rVV10": 1.85, "optB88-vdW": 1.9, "RPBE": 1.97, "range": "0.14 eV, 7% of their mean size (0.07 eV without RPBE)"}, "reaction_energy_eV": {"rev-vdW-DF2": 0.53, "r²SCAN+rVV10": 0.72, "optB88-vdW": 0.44, "RPBE": 0.64, "range": "0.28 eV, 48% of their mean size (0.28 eV without RPBE)", "signs": "agree"}, "rates": {"about": "By transition-state theory, at kT/h over the highest in free energy of the top and the two sides, with no tunnelling, diffusion or count of equivalent paths. Where two fragments meet, a constant is per site, and is to be multiplied by both coverages. The adsorbate's atoms vibrate harmonically on a rigid slab, with imaginary modes and those under 50 cm⁻¹ raised to that, which understates the entropy of what is loosely bound.", "°C": [200, 300, 400], "forward": {"rev-vdW-DF2_zero_point_change_to_the_top_eV": -0.15, "rev-vdW-DF2_prefactor_over_the_top_at_300_°C_per_s": "2.7e+12", "log10_rate_constant_per_s": {"rev-vdW-DF2": [-5.6, -2.4, -0.2], "r²SCAN+rVV10": [-5.8, -2.5, -0.3], "optB88-vdW": [-6.3, -3.0, -0.6], "RPBE": [-7.1, -3.6, -1.2], "range": [1.5, 1.2, 1.0], "range_without_RPBE": [0.7, 0.6, 0.4]}}, "backward": {"rev-vdW-DF2_zero_point_change_to_the_top_eV": -0.02, "rev-vdW-DF2_prefactor_over_the_top_at_300_°C_per_s": "7.2e+12", "log10_rate_constant_per_s": {"rev-vdW-DF2": [-0.8, 1.6, 3.3], "r²SCAN+rVV10": [1.0, 3.1, 4.6], "optB88-vdW": [-2.6, 0.2, 2.1], "RPBE": [-1.2, 1.3, 3.0], "range": [3.6, 2.9, 2.5], "range_without_RPBE": [3.6, 2.9, 2.5]}}}, "in_rev-vdW-DF2": {"apart": {"CH3CH2CH2CH2*": "C to 1 Al", "CH3CH2CH2CH*": "C to 2 Al", "H*": "H to 1 Al"}, "along_the_path": {"before": {"eV_against_the_top_on_the_structures_mesh": -1.69, "parting_C1–H3_Å": 1.1, "bonded": "C to 1 Al"}, "top": {"eV_against_the_top_on_the_structures_mesh": 0.0, "parting_C1–H3_Å": 1.92, "bonded": "C to 1 Al and 1 Cu; H to 1 Al and 1 Cu"}, "after": {"eV_against_the_top_on_the_structures_mesh": -0.06, "parting_C1–H3_Å": 2.41, "bonded": "C to 1 Al and 1 Cu; H to 1 Al and 1 Cu"}}, "at_the_top": {"bonds_to_the_slab_Å": {"C1–Al(s)": [1.96], "C1–Cu(s)": [2.23], "H3–Cu(s)": [1.6], "H3–Al(s)": [1.89]}, "own_bonds_Å": {"C1–C4": 1.51, "C4–C7": 1.54, "C7–C10": 1.52}, "bader_charge_e": -1.15, "bader_charges_e": {"C1": -0.79, "C4": 0.05, "C7": 0.06, "C10": 0.03}, "work_function_eV": {"clean": 4.09, "with_it": 3.97}, "d_band_centre_of_the_bonded_atoms_when_clean_eV": -3.45, "largest_move_of_a_slab_atom_Å": 0.21, "wavenumbers_cm-1": "563i 46 58 93 139 174 213 255 356 423 496 595 746 826 844 933 968 1013 1050 1073 1154 1215 1260 1282 1327 1362 1404 1427 1432 1445 1451 2859 2889 2909 2932 2945 2948 2993 3004", "structure_Å": "C1 0.00 0.00 1.78; H2 -0.08 1.05 2.10; H3 -1.74 0.63 1.26; C4 -0.10 -0.97 2.93; H5 0.65 -0.68 3.70; H6 0.18 -1.99 2.59; C7 -1.48 -1.05 3.62; H8 -1.43 -1.84 4.39; H9 -2.22 -1.39 2.87; C10 -1.94 0.26 4.25; H11 -2.08 1.05 3.49; H12 -2.89 0.14 4.77; H13 -1.20 0.63 4.98; Cu(s) -1.43 -0.46 0.13; Al(s) 1.12 -0.27 0.19; Al(s) -2.51 1.78 -0.04"}}, "run_times": ["a search for a fragment's poses with the learned potential PET-MAD (128 atoms): 1,179 s on 16 vCPUs (Intel Xeon).", "a search for a step's saddles with the learned potential PET-MAD (128 atoms): 1,974 s on 16 vCPUs (AMD EPYC).", "rev-vdW-DF2 search for a saddle and its ends in our DFT code, with the learned potential PET-MAD choosing the steps, 2 runs (128 atoms): 1,021 to 2,738 s each on 16 vCPUs (AMD EPYC, Intel Xeon).", "rev-vdW-DF2 relaxation of a slab in our DFT code (115 atoms): 109 s on 16 vCPUs (Intel Xeon).", "rev-vdW-DF2 single point on a slab in our DFT code, with a search for lower electronic states, 3 runs (115 to 128 atoms): 36 to 521 s each on 16 vCPUs (AMD EPYC).", "r²SCAN+rVV10 single point on a slab in our DFT code, with a search for lower electronic states, 2 runs (115 to 128 atoms): 228 to 569 s each on 16 vCPUs (AMD EPYC, Intel Xeon).", "optB88-vdW single point on a slab in our DFT code, with a search for lower electronic states, 2 runs (115 to 128 atoms): 87 to 135 s each on 16 vCPUs (AMD EPYC, Intel Xeon).", "RPBE single point on a slab in our DFT code, with a search for lower electronic states, 2 runs (115 to 128 atoms): 52 to 85 s each on 16 vCPUs (AMD EPYC).", "searches for saddles and their ends with a learned potential, and not DFT (128 atoms): 24 s on one shared H100.", "rev-vdW-DF2 force constants of an adsorbate by finite differences in our DFT code, 3 runs (128 atoms): 1,215 to 1,532 s each on 16 vCPUs (Intel Xeon)."]}